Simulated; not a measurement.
{"material": "amorphous Si₇₂B₁₄Mg₁₄ oxide", "family": "silicate glasses and oxynitrides", "design": {"base": "Si", "second": "B", "second_percent": 14, "third": "Mg", "third_percent": 14, "fourth": null, "fourth_percent": 0, "nitrogen": 0}, "nominal_atomic_percent": {"B": 5.02, "Mg": 5.02, "O": 64.16, "Si": 25.81}, "method": "One cell of this glass, which learned potentials quenched from the melt and DFT then relaxed. One cell's values scatter about the glass's. Springs kept the hot anions from pairing. So fast a quench leaves more disorder than a real glass has, and the composition may really crystallise or unmix. VASP then calculated the cells in r²SCAN+rVV10 at one k-point, without spin. A cell counts as relaxed if no force is over 0.15 eV/Å. A learned potential proposes how the ions follow a strain or a field, and directions in which it slides are pinned. That can leave one cell's modulus a fifth too high. The moduli are Voigt's averages, an upper bound. Neighbours are counted within 1.32 times the cation's usual distance to its three nearest anions, and their means are over the cations. The mean bond length averages each kind of bond's median. The formation energy is from the elements' crystals and molecules, whose runs had their own cutoff and k-meshes, with no correction. The electrons' responses are plain r²SCAN's. The spectrum is of independent electrons on a finer mesh, with the empty bands raised by HSE06's shift. Tauc's line is fitted where α is 30,000 to 200,000 per cm, and no gap is given where it ends well below the cells' lowest transitions. The index is at 633 nm, from ε∞ in a finite field, with that spectrum's dispersion.", "check_against_measurements": {"summary": "Against measurements on dense films and bulk glasses of oxides and oxynitrides, this method's mean error, and its root-mean-square error in a change, were: density 1% low and 5% (45 cases); Young's modulus 18% low and 21% (29 cases); index 1% high and 3% (34 cases); dielectric constant κ 3% low and 37% (76 cases); Tauc gap 13% low and 23% (31 cases, and 1 with no value). Over amorphous materials of all sorts, they were 1% high and 2% for 50 bond lengths, and 1% high and 13% for 53 coordination numbers. No formation energy or thermal conductivity was compared.", "properties": {"density": {"bar": "met", "least_change_taken_as_resolved": "12%"}, "Young's modulus": {"bar": "missed, with an error in a change of 21% (23% among films), against a bar of 11% and 64% for predicting no change", "least_change_taken_as_resolved": "26%"}, "refractive index": {"bar": "missed, with an error in a change of 4.1% among films, against a bar of 3.5% and 19% for predicting no change", "least_change_taken_as_resolved": "7%"}, "dielectric constant κ": {"bar": "missed, with an error in a change of 37% (45% among films), against a bar of 15% and 90% for predicting no change", "least_change_taken_as_resolved": "57%"}, "Tauc gap": {"bar": "missed, with an error in a change of 23%, against a bar of 9% and 39% for predicting no change", "least_change_taken_as_resolved": "26%"}, "mean bond length": {"bar": "missed, with an error in a change of 2.7% among films, against a bar of 2% and 22% for predicting no change", "least_change_taken_as_resolved": "4%"}, "mean coordination number": {"bar": "missed, with an error in a change of 13% (15% among films), against a bar of 10% and 69% for predicting no change", "least_change_taken_as_resolved": "17%"}}}, "atoms_in_the_cell": {"B": 6, "Mg": 5, "O": 66, "Si": 26}, "density_g_per_cm3": 2.327, "youngs_modulus_gpa": 69.577, "mean_coordination": 3.892, "mean_bond_length_angstrom": 1.645, "formation_energy_ev_per_atom": -2.906, "bulk_modulus_gpa": 38.204, "shear_modulus_gpa": 29.076, "failures": [], "structure_from_the_learned_potential": {"cubic_cell_side_angstrom": 11.434, "positions_angstrom": {"B": [[7.889, 3.743, 10.908], [10.063, 3.885, 2.197], [6.311, 7.84, 8.131], [8.337, 2.215, 3.248], [3.617, 7.481, 3.923], [1.638, 6.811, 5.182]], "Mg": [[5.83, 5.701, 10.373], [6.63, 3.219, 1.466], [9.711, 2.166, 5.851], [5.749, 10.034, 6.039], [4.496, 3.173, 10.281]], "O": [[1.606, 9.813, 11.393], [8.893, 3.782, 5.227], [5.029, 2.433, 0.663], [0.155, 0.491, 10.981], [10.607, 8.435, 7.216], [9.601, 10.024, 3.725], [4.721, 4.937, 6.599], [3.922, 9.507, 5.792], [8.85, 3.205, 2.431], [1.813, 5.733, 10.497], [8.459, 7.022, 0.691], [3.472, 0.34, 0.463], [11.277, 3.264, 2.231], [1.984, 1.505, 9.352], [10.246, 7.736, 2.448], [6.492, 8.467, 7.068], [0.078, 0.409, 3.443], [10.373, 9.687, 0.012], [1.531, 10.607, 5.218], [3.448, 3.947, 4.489], [7.779, 2.391, 11.343], [4.437, 1.589, 8.904], [1.974, 4.834, 1.492], [6.131, 7.212, 9.218], [1.77, 9.041, 7.29], [7.035, 4.58, 0.092], [8.633, 0.028, 10.585], [7.132, 1.575, 8.976], [0.159, 10.096, 9.111], [2.819, 0.072, 7.257], [10.998, 2.586, 9.586], [9.615, 3.566, 7.61], [3.296, 6.978, 0.932], [1.955, 1.753, 4.894], [11.017, 5.202, 9.246], [0.304, 6.962, 5.359], [7.306, 4.898, 7.114], [9.301, 7.804, 4.977], [1.339, 2.759, 0.107], [2.277, 7.572, 4.23], [6.429, 11.252, 4.635], [9.424, 0.098, 1.65], [4.485, 1.652, 3.998], [5.547, 0.216, 2.141], [5.782, 11.311, 7.447], [7.807, 9.553, 0.714], [5.587, 4.236, 9.022], [5.928, 7.577, 1.06], [9.102, 1.291, 3.932], [9.645, 5.998, 6.727], [9.927, 5.177, 1.847], [3.353, 10.622, 9.623], [4.17, 9.33, 0.432], [5.93, 2.613, 6.96], [6.065, 0.332, 11.05], [2.417, 2.505, 2.512], [4.146, 4.88, 11.163], [4.162, 8.311, 2.963], [2.31, 5.845, 5.89], [6.957, 2.115, 3.164], [4.376, 6.446, 4.422], [7.736, 8.239, 2.938], [11.004, 6.718, 0.031], [11.121, 0.999, 5.989], [0.639, 7.592, 9.196], [8.837, 4.126, 10.037]], "Si": [[5.832, 0.828, 3.626], [9.049, 10.536, 0.41], [3.148, 0.535, 8.736], [1.377, 3.336, 1.62], [10.346, 7.301, 6.089], [0.228, 10.335, 10.705], [5.853, 1.326, 7.96], [2.83, 5.574, 0.309], [2.599, 10.123, 6.35], [3.126, 10.343, 11.199], [0.445, 8.808, 8.154], [4.385, 8.058, 1.393], [0.804, 0.586, 4.948], [8.802, 4.633, 6.562], [7.394, 1.037, 10.457], [3.084, 2.45, 4.0], [10.146, 3.861, 9.123], [9.951, 6.678, 1.243], [3.747, 5.269, 5.37], [0.371, 6.317, 10.111], [0.763, 1.834, 10.351], [5.883, 4.18, 7.441], [7.441, 8.104, 1.347], [9.239, 8.461, 3.531], [4.994, 0.823, 0.759], [9.969, 0.055, 3.183]]}}, "structure_relaxed_by_dft": {"cubic_cell_side_angstrom": 11.206, "positions_angstrom": {"B": [[7.76, 3.744, 10.73], [9.839, 3.832, 2.192], [6.403, 7.742, 8.026], [8.147, 2.499, 3.765], [3.664, 7.427, 3.807], [1.595, 6.795, 4.903]], "Mg": [[5.791, 5.736, 10.359], [6.669, 3.192, 1.643], [9.329, 1.621, 5.975], [5.755, 9.813, 5.99], [4.487, 3.194, 10.2]], "O": [[1.605, 9.542, 0.035], [8.394, 3.221, 5.082], [5.029, 2.469, 0.776], [0.154, 0.399, 10.756], [10.348, 7.924, 7.14], [9.332, 9.787, 3.487], [4.537, 4.993, 6.604], [3.952, 9.234, 5.707], [8.622, 3.344, 2.65], [1.755, 5.337, 10.307], [8.305, 6.911, 0.438], [3.427, 0.388, 0.511], [11.041, 3.221, 2.429], [1.846, 1.572, 9.103], [10.012, 7.425, 2.343], [6.63, 8.318, 6.94], [0.005, 0.429, 3.321], [10.127, 9.444, 0.168], [1.736, 10.472, 4.842], [3.445, 3.872, 4.465], [7.774, 2.385, 11.157], [4.319, 1.647, 8.776], [1.915, 4.754, 1.607], [6.191, 7.15, 9.12], [1.61, 8.96, 6.941], [6.952, 4.539, 0.232], [8.498, 11.202, 10.254], [7.025, 1.678, 8.79], [0.061, 9.659, 8.991], [2.795, 0.142, 7.021], [10.611, 2.491, 9.46], [9.331, 3.306, 7.355], [3.052, 6.96, 0.885], [1.713, 1.883, 4.892], [10.795, 5.061, 8.837], [0.256, 6.977, 4.962], [7.148, 4.842, 6.846], [8.982, 7.655, 4.863], [1.194, 2.697, 0.193], [2.308, 7.544, 4.005], [6.452, 11.063, 4.682], [9.082, 0.244, 1.57], [4.289, 1.448, 4.163], [5.536, 0.285, 2.222], [5.688, 11.098, 7.392], [7.529, 9.399, 0.663], [5.556, 4.255, 8.937], [5.763, 7.274, 0.837], [8.863, 1.246, 3.999], [9.577, 5.518, 6.087], [9.795, 4.942, 1.404], [3.186, 10.47, 9.403], [4.209, 9.193, 0.318], [5.734, 2.637, 6.812], [5.984, 0.388, 10.858], [2.415, 2.393, 2.511], [4.129, 4.864, 11.106], [4.27, 8.208, 2.841], [2.188, 5.831, 5.684], [6.729, 2.274, 3.445], [4.365, 6.365, 4.338], [7.502, 7.917, 2.768], [10.83, 6.686, 11.01], [10.873, 0.623, 5.965], [1.005, 7.268, 8.824], [8.551, 4.167, 9.712]], "Si": [[5.761, 0.886, 3.736], [8.805, 10.354, 0.395], [3.029, 0.612, 8.52], [1.318, 3.247, 1.712], [10.11, 7.028, 5.814], [0.206, 10.007, 10.561], [5.715, 1.365, 7.835], [2.737, 5.457, 0.386], [2.618, 9.958, 6.106], [3.074, 10.184, 10.986], [0.458, 8.495, 7.928], [4.287, 7.908, 1.269], [0.755, 0.547, 4.807], [8.544, 4.319, 6.27], [7.313, 1.079, 10.25], [2.987, 2.38, 4.04], [9.853, 3.759, 8.861], [9.775, 6.511, 1.01], [3.655, 5.238, 5.288], [0.459, 6.089, 9.75], [0.666, 1.794, 10.178], [5.725, 4.193, 7.346], [7.246, 7.891, 1.168], [8.99, 8.22, 3.369], [4.955, 0.865, 0.845], [9.647, 0.116, 3.093]]}}, "run_times": ["melt and quench on the learned potential PET-MAD-S 1.6 (with VASP's single points, to correct its pressure), 6 runs (98 to 103 atoms): 4,143 to 5,818 s each on 4 vCPUs (AMD EPYC).", "r²SCAN+rVV10 relaxation in VASP, 6 runs (98 to 103 atoms): 178 to 728 s each on 16 vCPUs (AMD EPYC, Intel Xeon).", "r²SCAN response to a field in VASP, 4 runs (98 to 103 atoms): 696 to 1,088 s each on 16 vCPUs (AMD EPYC, Intel Xeon).", "r²SCAN+rVV10 force constants in VASP, 4 runs (98 to 103 atoms): 374 to 666 s each on 16 vCPUs (Intel Xeon).", "r²SCAN+rVV10 elastic constants in VASP, 6 runs (98 to 103 atoms): 578 to 1,469 s each on 16 vCPUs (AMD EPYC, Intel Xeon).", "HSE06 levels in VASP, 4 runs (98 to 103 atoms): 99 to 149 s each on 16 vCPUs (AMD EPYC).", "r²SCAN optical spectrum in VASP, 4 runs (98 to 103 atoms): 390 to 648 s each on 16 vCPUs (AMD EPYC, Intel Xeon).", "r²SCAN response to a field in VASP (again, by damped steps, as the Born charges had missed their sum rule) (98 atoms): 1,240 s on 16 vCPUs (AMD EPYC)."]}